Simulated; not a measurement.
{"formula": "Rh2Al", "space_group": "Pnma", "property": "relaxed structure and formation energy", "method": {"name": "r²SCAN", "program": "dft", "known_error": "On alloys and other crystals with few anions or none in our tests, it missed measured formation enthalpies by 0.05 eV per atom and volumes by 1.5% on average. Its competing phases and elements may have used any of our builds. Put on one zero, their energies agreed within 0.13 meV per atom in nine of ten, but about one magnetic run in fifty ended in another state."}, "notes": ["A learned potential took the relaxation's first steps, and DFT finished it. No distortion of lower symmetry was looked for, except any that an order of spins or orbitals brings, so the crystal may be unstable against one.", "The hull is built from a list of measured and predicted phases of these elements, in the same method. Most of those were relaxed by a learned potential and then loosely by DFT, which in a few left the potential's cell as it was.", "In our tests the cohesive energies of 22 transition metals missed by 0.4 eV per atom on average, and a compound carries its elements' errors in proportion.", "The states at the Fermi level are averaged over about 0.1 eV.", "A label such as Rh1 counts that element's sites, in the structure's order.", "The formation energy is relative to fcc Rh and fcc Al.", "Our list of phases has no other structure of this formula, so none was compared."], "values": {"formation_energy_eV_per_atom": -0.715, "energy_above_hull_meV_per_atom": 62, "cohesive_energy_eV_per_atom": 5.54, "band_gap_eV": 0.0, "states_at_fermi_level_per_eV_per_atom": 0.57, "unenhanced_sommerfeld_coefficient_mJ_per_K2_per_mol_of_atoms": 1.34, "density_g_per_cm3": 9.51, "volume_Å3_per_atom": 13.55, "magnetic_order": "none", "dimensions_of_bonding": 3, "is_polar": false, "nearest_neighbours_Å": {"Rh–Al": 2.51}, "neighbours": {"Rh1": "5 Al (2 at 2.53, 1 at 2.57 and 2 at 2.86 Å) and 8 Rh at 2.65 to 2.91 Å", "Rh2": "5 Al (2 at 2.51, 2 at 2.55 and 1 at 2.70 Å) and 8 Rh (1 at 2.73, 4 at 2.81 and 3 at 2.91 Å)", "Al": "10 Rh at 2.51 to 2.86 Å"}, "shortest_distances_of_other_pairs_Å": {"Al–Al": 3.2}, "lowest_mixture_of_other_formulas": [{"formula": "RhAl", "space_group": "Pm-3m", "share_of_atoms": 0.667, "formation_energy_eV_per_atom": -1.167, "structure_is_from": "the Materials Project"}, {"formula": "Rh", "share_of_atoms": 0.333}], "energy_above_that_mixture_meV_per_atom": 62}, "structure": {"cell": {"a": 5.225, "b": 4.081, "c": 7.623}, "sites": [["Rh", "4c", 0.0337, 0.25, 0.2226], ["Rh", "4c", 0.1721, 0.25, 0.5678], ["Al", "4c", 0.1865, 0.25, 0.9016]], "relaxed_in": "r²SCAN", "before_relaxation": {"source": "a calculated one from the Open Quantum Materials Database", "space_group": "Pnma", "cell": {"a": 5.277, "b": 4.119, "c": 7.687}, "sites": [["Rh", "4c", 0.0323, 0.25, 0.2223], ["Rh", "4c", 0.1725, 0.25, 0.5675], ["Al", "4c", 0.1881, 0.25, 0.901]]}}, "notes_on_the_results": {"notes": ["The relaxed crystal is itself among the listed phases, one from OQMD.", "No lower state came from starting with parallel spins."]}, "run_times": {"relaxation_and_ground_state": ["The learned potential PET-MAD, first guess at the structure, which DFT may not use (12 atoms): 14 s on 4 vCPUs (AMD EPYC).", "r²SCAN single point, 5 runs (12 atoms): from 9 s (210 k-points, light settings) to 21 s (540 k-points) on 4 vCPUs (AMD EPYC), summing to 79 s.", "r²SCAN relaxation (12 atoms, 240 k-points, 5 steps): 7 s on 16 vCPUs (AMD EPYC).", "r²SCAN single point with band energies (12 atoms, 280 k-points, bands at 240 k-points): 11 s on 16 vCPUs (AMD EPYC).", "Together these used 11 vCPU-minutes."]}}